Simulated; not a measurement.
{"formula": "Au8Sn3Bi3", "space_group": "C2/m", "property": "electric field gradients and quadrupole couplings", "method": {"name": "r²SCAN", "program": "dft", "known_error": "These runs use's own PAW data, which differ from the ground state's."}, "notes": ["Spin–orbit coupling is left out, which can move the gradients at and beside Au, Sn and Bi. In our tests it moved some heavy elements' by next to nothing, and Bi's in Bi₂Se₃ by over half."], "caution": "Some of these results are doubtful; see the notes after them.", "values": {"sites": {"Au1": {"Vzz_1e21_V_per_m2": -15.4, "asymmetry": 0.6, "isotope": "197Au", "quadrupole_coupling_size_MHz": 204, "highest_NQR_line_MHz": 108}, "Au2": {"Vzz_1e21_V_per_m2": -11.5, "asymmetry": 0.99, "isotope": "197Au", "quadrupole_coupling_size_MHz": 152, "highest_NQR_line_MHz": 87.9}, "Au3": {"Vzz_1e21_V_per_m2": 12.8, "asymmetry": 0.33, "isotope": "197Au", "quadrupole_coupling_size_MHz": 170, "highest_NQR_line_MHz": 86.5}, "Au4": {"Vzz_1e21_V_per_m2": 9.11, "asymmetry": 0.19, "isotope": "197Au", "quadrupole_coupling_size_MHz": 121, "highest_NQR_line_MHz": 60.6}, "Sn1": {"Vzz_1e21_V_per_m2": 8.42, "asymmetry": 0.67}, "Sn2": {"Vzz_1e21_V_per_m2": -3.87, "asymmetry": 0.05}, "Bi1": {"Vzz_1e21_V_per_m2": -16.1, "asymmetry": 0.0, "Vzz_axis": "towards a neighbouring Au", "isotope": "209Bi", "quadrupole_coupling_size_MHz": 164, "highest_NQR_line_MHz": 27.4}, "Bi2": {"Vzz_1e21_V_per_m2": 10.9, "asymmetry": 0.19, "Vzz_axis": "at 90° to its shortest bond (to Au)", "isotope": "209Bi", "quadrupole_coupling_size_MHz": 111, "highest_NQR_line_MHz": 18.5}}}, "structure": {"cell": {"a": 16.588, "b": 4.853, "c": 9.471, "beta": 118.89}, "sites": [["Au", "4i", 0.1261, 0, 0.8805], ["Au", "4i", 0.1313, 0, 0.3621], ["Au", "4i", 0.4138, 0, 0.2937], ["Au", "4i", 0.4462, 0, 0.8108], ["Sn", "2a", 0, 0, 0], ["Sn", "4i", 0.3214, 0, 0.4697], ["Bi", "2c", 0, 0, 0.5], ["Bi", "4i", 0.3145, 0, 0.9334]], "relaxed_in": "r²SCAN", "starting_structure": "a calculated one from the Alexandria database"}, "ground_state": {"method": "r²SCAN", "program": "dft", "energy_above_hull_meV_per_atom": 54, "magnetic_order": "none"}, "notes_on_the_results": {"notes": ["The gradients are for atoms at rest. Vzz is the tensor's principal value of largest size. A coupling is the size of eQVzz/h, for the isotope's tabulated quadrupole moment Q (Stone, IAEA, INDC(NDS)-0833, 2021, and for Bi arXiv:2503.19488). A site's number counts its element's sites in the structure's order.", "At Bi1, a coarser mesh of k-points changes the gradient by 5%.", "By Löwdin's projections in the DFT code, Bi1's p orbital along the axis of Vzz holds 1.20 electrons, and the two across it 1.03 each on average; Bi2's p orbital along the axis of Vzz holds 1.02 electrons, and the two across it 1.07 each on average. These counts move charge from anions to cations, so they compare only between sites with like neighbours, and to about 0.03 electron. In our tests an imbalance of under 0.2 electron followed the gradient poorly.", "The gradient at Au1, Au2, Au3 and Au4 is less sure than the known error says. Those of linear gold(I) were 11 to 38% too small, and those of square-planar gold(III) up to 1.9 mm/s off, most of all where the measured one is near zero.", "At Au1, Au2, Au3, Au4, Sn1 and Sn2, a coarser mesh of k-points may change the gradient by up to a quarter, or by 0.04 × 10²¹ V/m² where it is small.", "Where the asymmetry is near 1, Vzz's sign and axis say little."]}, "run_times": {"this_property": ["r²SCAN single point with electric field gradients (14 atoms, 675 k-points): 89 s on 16 vCPUs (Intel Xeon).", "r²SCAN single point with electric field gradients on a coarser k-mesh as a check (14 atoms, 288 k-points): 88 s on 4 vCPUs (Intel Xeon).", "r²SCAN single point (14 atoms, 288 k-points): 25 s on 16 vCPUs (AMD EPYC).", "Together these used 36 vCPU-minutes."]}}